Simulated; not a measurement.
{"formula": "Ag5AuF4", "space_group": "Cm", "property": "electronic permittivity and Born charges", "method": {"name": "HSE06 perturbation theory, with the ions held, on the structure from r²SCAN", "program": "dft", "known_error": "In our tests of HSE06 on 19 crystals without moments, the electronic permittivity was typically 2% from the measured one, and at worst 35% too low."}, "notes": ["The indices and the reflectance, at normal incidence, hold well below the gap and above the vibrations, and the polarisability is by Clausius and Mossotti's relation. A single permittivity is a mean over directions, and the single index and the reflectance follow from the mean electronic permittivity. The principal indices are listed lowest first, and the birefringence is their spread.", "Tensors have x along a and y in the plane of a and b, and a Born tensor is that of the atom at its site's listed position, with a row for each direction of the field. An element's sites are numbered in the structure's order.", "The structure's stability wasn't tested in HSE06.", "The values leave out spin–orbit coupling.", "The remaining notes are on the crystal's structure and ground state.", "r²SCAN puts Cu's and Ag's filled d levels too high, so such a compound's gap is typically 1 to 2 eV too narrow, and can close."], "caution": "Some of these results are doubtful; see the notes after them.", "structure": {"cell": {"a": 6.188, "b": 10.458, "c": 5.45, "beta": 113.61}, "sites": [["Ag", "2a", 0, 0, 0], ["Ag", "4b", 0.0274, 0.1349, 0.4536], ["Ag", "4b", 0.1131, 0.3658, 0.9967], ["Au", "2a", 0.6495, 0, 0.4417], ["F", "4b", 0.2151, 0.1606, 0.9241], ["F", "4b", 0.4183, 0.1554, 0.5295]], "relaxed_in": "r²SCAN", "starting_structure": "a calculated one from the Alexandria database"}, "values": {"electronic_permittivity": 5.04, "refractive_index": 2.24, "principal_refractive_indices": [2.121, 2.153, 2.445], "birefringence": 0.324, "reflectance_below_the_gap": 0.147, "electronic_polarisability_Å3_per_formula_unit": 22.1, "electronic_permittivity_tensor": [[4.92, 0, -0.55], [0, 4.5, 0], [-0.55, 0, 5.69]], "born_charges_e": [{"site": "Ag1", "mean": 1.17, "tensor": [[1.49, 0, -0.29], [0, 1.02, 0], [-0.22, 0, 1.01]]}, {"site": "Ag2", "mean": 1.17, "tensor": [[1.18, 0.11, 0.25], [0.01, 1.25, 0.28], [0.2, 0.27, 1.07]]}, {"site": "Ag3", "mean": 1.18, "tensor": [[1.04, -0.05, 0.11], [-0.01, 1.26, 0.31], [0.22, 0.45, 1.23]]}, {"site": "Au", "mean": 0.89, "tensor": [[1.52, 0, -0.23], [0, 0.9, 0], [-0.38, 0, 0.25]]}, {"site": "F1", "mean": -1.66, "tensor": [[-1.71, -0.17, -0.05], [0.02, -1.73, -0.18], [-0.16, -0.22, -1.53]]}, {"site": "F2", "mean": -1.72, "tensor": [[-2.02, 0.43, -0.05], [0.25, -1.74, 0.08], [0.04, 0.07, -1.39]]}]}, "ground_state": {"method": "r²SCAN", "program": "dft", "energy_above_hull_meV_per_atom": 36, "magnetic_order": "none"}, "notes_on_the_results": {"notes": ["Where the gap without exact exchange is narrow or closed, as it is here, HSE06's electronic permittivity can be far off."]}, "run_times": {"this_property": ["HSE06 single point (10 atoms, 60 k-points): 39 s on 16 vCPUs (Intel Xeon).", "HSE06 DFPT permittivity and Born charges with their ground state (10 atoms, 60 k-points, further k-points of its own for the field's response): 2.5 min on 16 vCPUs (AMD EPYC).", "Together these used 51 vCPU-minutes."]}}